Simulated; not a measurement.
{"formula": "Y2ScInS6", "space_group": "R3", "property": "electronic permittivity and Born charges", "method": {"name": "HSE06 perturbation theory, with the ions held, on the structure from r²SCAN", "program": "dft", "known_error": "In our tests of HSE06 on 19 crystals without moments, the electronic permittivity was typically 2% from the measured one, and at worst 35% too low."}, "notes": ["The indices and the reflectance, at normal incidence, hold well below the gap and above the vibrations, and the polarisability is by Clausius and Mossotti's relation. A single permittivity is a mean over directions, and the single index and the reflectance follow from the mean electronic permittivity. The principal indices are listed lowest first, and the birefringence is their spread.", "Tensors have x along a and y in the plane of a and b, and a Born tensor is that of the atom at its site's listed position, with a row for each direction of the field. An element's sites are numbered in the structure's order.", "The structure's stability wasn't tested in HSE06.", "The remaining notes are on the crystal's structure and ground state.", "The gap in r²SCAN is typically 20 to 30% too narrow, by our tests."], "structure": {"cell": {"a": 6.731, "c": 17.961}, "sites": [["Y", "3a", 0, 0, 0], ["Y", "3a", 0, 0, 0.4954], ["Sc", "3a", 0, 0, 0.6978], ["In", "3a", 0, 0, 0.2024], ["S", "9b", 0.0415, 0.348, 0.7683], ["S", "9b", 0.0427, 0.684, 0.2684]], "relaxed_in": "r²SCAN", "starting_structure": "a calculated one from the Alexandria database"}, "values": {"electronic_permittivity": 6.13, "refractive_index": 2.48, "principal_refractive_indices": [2.471, 2.478, 2.478], "birefringence": 0.007, "reflectance_below_the_gap": 0.18, "electronic_polarisability_Å3_per_formula_unit": 35.4, "electronic_permittivity_tensor": [[6.14, 0, 0], [0, 6.14, 0], [0, 0, 6.11]], "born_charges_e": [{"site": "Y1", "mean": 3.9, "tensor": [[4.02, -0.02, 0], [0.02, 4.02, 0], [0, 0, 3.66]]}, {"site": "Y2", "mean": 3.94, "tensor": [[4.02, -0.03, 0], [0.03, 4.02, 0], [0, 0, 3.78]]}, {"site": "Sc", "mean": 4.03, "tensor": [[4.03, 0.56, 0], [-0.56, 4.03, 0], [0, 0, 4.02]]}, {"site": "In", "mean": 3.99, "tensor": [[3.95, -0.34, 0], [0.34, 3.95, 0], [0, 0, 4.05]]}, {"site": "S1", "mean": -2.66, "tensor": [[-2.47, -0.09, 0.72], [0.03, -2.94, -0.5], [0.92, -0.66, -2.56]]}, {"site": "S2", "mean": -2.63, "tensor": [[-2.92, -0.06, -0.18], [-0.07, -2.36, 0.75], [-0.1, 0.84, -2.61]]}]}, "ground_state": {"method": "r²SCAN", "program": "dft", "energy_above_hull_meV_per_atom": 52, "magnetic_order": "none"}, "run_times": {"this_property": ["HSE06 single point (10 atoms, 25 k-points): 17 s on 16 vCPUs (Intel Xeon).", "HSE06 DFPT permittivity and Born charges with their ground state (10 atoms, 25 k-points, further k-points of its own for the field's response): 90 s on 16 vCPUs (Intel Xeon).", "Together these used 29 vCPU-minutes."]}}